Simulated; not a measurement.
{"formula": "Ba2Mn2AlF11", "space_group": "P3_2", "property": "band gap", "method": {"name": "HSE06, without phonons or spin–orbit coupling", "program": "dft"}, "notes": ["The least direct gap is taken within one spin.", "HSE06's band edges were sought on its k-mesh, at points where the ground state's bands lie at or near their edges, and where its own levels pointed to a narrower gap. So a place that symmetry doesn't fix is usually taken from those bands, and is only rough.", "Excitations within a partly filled d shell can absorb light far below this gap.", "Coordinates of k are in the reciprocal axes of the conventional cell.", "The remaining notes are on the crystal's structure and ground state.", "r²SCAN+U can choose the wrong magnetic order, or give one to a crystal that really has none."], "values": {"band_gap_eV": 5.31, "gap_type": "between opposite spins", "valence_top_at": "near k = (0.61, −0.22, 0.22)", "conduction_bottom_at": "Γ", "least_direct_gap_eV": 5.38, "least_direct_gap_at": "Γ", "sizes_of_the_largest_moments_within_atomic_spheres_μB": {"Mn": 4.18}}, "structure": {"cell": {"a": 7.361, "c": 14.521}, "sites": [["Ba", "3a", 0.0008, 0.1445, 0], ["Ba", "3a", 0.144, 0.5008, 0.5309], ["Mn", "3a", 0.0458, 0.7079, 0.1116], ["Mn", "3a", 0.4391, 0.1338, 0.6057], ["Al", "3a", 0.5018, 0.1758, 0.1279], ["F", "3a", 0.0078, 0.7613, 0.9737], ["F", "3a", -0.0161, 0.6161, 0.2492], ["F", "3a", 0.0831, 0.4274, 0.85], ["F", "3a", 0.1256, 0.0269, 0.8111], ["F", "3a", 0.1638, 0.3672, 0.3029], ["F", "3a", 0.1661, 0.5218, 0.0817], ["F", "3a", 0.2916, 0.2306, 0.1343], ["F", "3a", 0.4086, 0.0444, 0.0232], ["F", "3a", 0.419, 0.2645, 0.4664], ["F", "3a", 0.5543, 0.2242, 0.749], ["F", "3a", 0.564, 0.2767, 0.2447]], "relaxed_in": "r²SCAN+U (U = 1.7 eV on Mn)", "starting_structure": "a calculated one from the Materials Project"}, "ground_state": {"method": "r²SCAN+U", "program": "dft", "energy_above_hull_meV_per_atom": 33, "band_gap_eV": 4.19, "magnetic_order": "ferrimagnetic"}, "notes_on_the_results": {"notes": ["The valence top is in the spin of the positive moments, and the conduction bottom in the other.", "The remaining notes are on the crystal's structure and ground state.", "Its opposed Mn moments are equal, as in an antiferromagnet, and it counts as ferrimagnetic only because no symmetry relates their sites."], "on_the_method": {"known_error": "We have no test on such salts of divalent manganese, and in our tests on ten ionic halides without moments, to which it gave 4 to 6 eV, HSE06 was 1.1 to 2.6 eV narrower than the measured band gap."}}, "run_times": {"this_property": ["HSE06 single point with band energies (48 atoms, 9 k-points, bands at 4 k-points, spin-polarised): 90 s on 32 vCPUs (AMD EPYC)."]}}